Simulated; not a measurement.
{"formula": "Ag3AuIn", "space_group": "Pnma", "property": "Bader charges", "method": {"name": "r²SCAN, with Bader's analysis of the density", "program": "our DFT code", "known_error": "In our tests on over 100 crystals, our DFT code's and VASP's mean charges of an element differed by 0.01 e in the median, and by about 0.3 e at most, in perchlorates, where our DFT code's match a calculation with all the electrons."}, "notes": ["Sites are numbered by element in the order of the structure's list, and are given only where an element's atoms differ by 0.05 e or more.", "A Bader charge is not an oxidation state: in a salt it's usually smaller, and in an alloy it also counts how the atoms share the space.", "Our own script averages the atoms' charges, and gives any maximum of the density on a bond between two like atoms of a non-metal or metalloid to those atoms.", "Electrons between the atoms, as in an electride, count as an atom's unless the density has a maximum there.", "The values leave out spin–orbit coupling."], "values": {"mean_charges_e": {"Ag": 0.01, "Au": -0.49, "In": 0.46}, "charges_of_unlike_sites_e": {"Ag1": -0.01, "Ag2": 0.08, "Ag3": -0.04}, "mean_basin_volumes_Å3": {"Ag": 17.4, "Au": 20.8, "In": 18.4}}, "structure": {"cell": {"a": 5.14, "b": 4.772, "c": 14.909}, "sites": [["Ag", "4c", 0.162, 0.25, 0.0957], ["Ag", "4c", 0.1709, 0.25, 0.5045], ["Ag", "4c", 0.1829, 0.25, 0.7], ["Au", "4c", 0.1759, 0.25, 0.9], ["In", "4c", 0.1598, 0.25, 0.3089]], "relaxed_in": "r²SCAN", "starting_structure": "a calculated one from the Alexandria database"}, "ground_state": {"method": "r²SCAN", "program": "our DFT code", "energy_above_hull_meV_per_atom": 44, "magnetic_order": "none"}, "run_times": {"this_property": ["Our DFT code, r²SCAN single point with Bader charges (20 atoms, 270 k-points): 44 s on 16 vCPUs (Intel Xeon)."]}}